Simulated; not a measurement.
{"formula": "Al1.75Co0.25O3", "space_group": "R-3c", "property": "random alloy", "of": {"alloy": "(Al1-xCox)2O3", "x": 0.125}, "method": {"name": "r²SCAN on a special quasirandom cell of 120 atoms, at 0 K and without the entropy of mixing; the gap is HSE06's without spin–orbit coupling, self-consistent on one k-point, plus what a dense mesh adds in the end members, and with degenerate band edges averaged", "program": "The DFT code, and icet 4.0 for the arrangement", "known_error": "In our tests on eight compounds of Cr, Fe, Co or Ni without moments, HSE06's gap was always wider than the measured one, by 0.5 to 2.3 eV, about as much as it lay above plain r²SCAN's."}, "notes": ["The distances are means over each shared site's 6 nearest atoms.", "The formation energy is relative to fcc Al, ferromagnetic fcc Co (lower in r²SCAN than its usual form) and O₂ molecules."], "structure": {"cell": {"a": 4.761, "c": 12.991}, "sites": [[{"Al": 0.875, "Co": 0.125}, "12c", 0, 0, 0.149], ["O", "18e", 0.306, 0, 0.25]], "relaxed_in": "r²SCAN", "starting_structure": "one between the relaxed Al2O3 and Co2O3, both begun in the structure of Al2O3, which is a measured one from the Crystallography Open Database"}, "values": {"band_gap_eV": 4.63, "band_gap_with_spin_orbit_eV": 4.63, "gap_type": null, "bowing_at_this_x_eV": null, "end_members_gaps_in_this_structure_eV": {"Al2O3": 8.1, "Co2O3": 3.75}, "mixing_energy_meV_per_atom": 10.7, "interaction_parameter_eV_per_shared_site": 0.244, "formation_energy_eV_per_atom": -3.049, "density_g_per_cm3": 4.3, "volume_Å3_per_atom": 8.5, "volume_above_vegards_law_percent": 0.2, "mean_nearest_neighbour_distances_Å": {"Al–O": 1.91, "Co–O": 1.92}}, "ground_state": {"method": "r²SCAN", "program": "dft", "energy_above_hull_meV_per_atom": 11}, "notes_on_the_results": {"notes": ["The valence top has only 11% of its weight at Γ and the conduction bottom has only 9% of its weight at Γ. So the gap is neither direct nor indirect, and may be that of an impurity level within Al2O3's gap.", "The bowing has no value, since a band edge is unlike the end members'. Taken as they stand, the gaps would give 26.94 eV.", "That figure is of the gap at Γ, which is 8.10 eV in Al2O3 and 3.91 in Co2O3.", "The structure is the supercell's average, in Al2O3's symmetry, and the atoms lie up to 0.08 Å from its sites. A learned potential took the relaxation's first steps, and DFT finished it."]}, "run_times": {"this_property": ["r²SCAN single point, 3 runs (10 atoms): from 3 s (100 k-points, spin-polarised) to 6 s (448 k-points) on 4 vCPUs, summing to 14 s.", "r²SCAN relaxation (10 atoms, 100 k-points, 5 steps): 5 s on 4 vCPUs (Intel Xeon 6975P-C).", "r²SCAN single point with band energies, 2 runs (10 atoms, 100 k-points): 2 s (bands at 3 k-points) and 6 s (bands at 101 k-points) on 4 vCPUs (Intel Xeon 6975P-C).", "The learned potential PET-OMat, first guess at the structure, which DFT may not use (10 atoms): 12 s on 4 vCPUs (AMD EPYC).", "r²SCAN single point, 8 runs (10 atoms): from 5 s (4×4×4 k-mesh, light settings) to 17 s (6×6×6 k-mesh, spin-polarised, light settings) on 4 vCPUs (AMD EPYC), summing to 82 s.", "r²SCAN single point (20 atoms, 108 k-points, spin-polarised, light settings): 9 s on 16 vCPUs (AMD EPYC).", "r²SCAN relaxation (10 atoms, 5×5×5 k-mesh, 6 steps): 10 s on 4 vCPUs (AMD EPYC).", "r²SCAN relaxation (120 atoms, 2×2×2 k-mesh, 4 steps): 36 s on 16 vCPUs (AMD EPYC).", "r²SCAN single point with band energies, 4 runs (10 atoms): from 4 s (12 k-points, bands at 3 k-points) to 10 s (5×5×5 k-mesh, bands at 101 k-points) on 4 vCPUs (AMD EPYC), summing to 25 s.", "r²SCAN single point with band energies (120 atoms, 1 k-point, bands at 1 k-point): 12 s on 16 vCPUs (AMD EPYC).", "The learned potential PET-MAD, relaxations of the shaken end members, with the choice of their supercell (120 atoms): 60 s on 4 vCPUs (AMD EPYC).", "HSE06 single point with band energies, 4 runs (10 atoms, bands at 3 k-points): from 8 s (4×4×4 k-mesh) to 26 s (6×6×6 k-mesh) on 16 vCPUs (AMD EPYC), summing to 58 s.", "icet and the learned potential PET-MAD, search for a special quasirandom structure, and its relaxation to start DFT from (120 atoms): 75 s on 4 vCPUs (AMD EPYC).", "r²SCAN+SOC single point with band energies, 2 runs (10 atoms, 12 k-points, bands at 3 k-points): 6 to 9 s each on 4 vCPUs (AMD EPYC).", "HSE06 single point with unfolded bands (120 atoms, 1 k-point, bands at 1 k-point): 6.2 min on 16 vCPUs (AMD EPYC).", "Together these used 2.5 vCPU-hours.", "Its runs, timed or not, include those on its pure end members."]}}